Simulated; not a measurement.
{"film": "amorphous InGaZnO₄ of low density (5.53 g/cm³)", "defect": "one added H", "method": "Plane-wave PAW DFT in VASP 6.6.1, with the potentials In_d, Ga_d_GW, Zn, O and H, at 450 eV, in a periodic amorphous cell of about 72 metal atoms, made self-consistent at the one k-point (¼, ¼, ¼). Each run begins with a rough one in PBEsol, which in a charged cell gives a BRMIX warning, as it starts from neutral atoms. Every run is a single point at a structure that r²SCAN relaxed in our DFT code, in a cell that a learned potential had quenched. A defect's structure is a minimum from a search about one site. It needn't be the lowest there, nor its charge the stable one. The cell has one defect for about 100 O, and a uniform background cancels any charge. Its O are matched to the perfect film's by the least movement, which also names any vacant site, and a distance from the defect is from the nearest of that site and its H. The O K edge is the absorption of X-rays by one O's 1s electron, in the dipole approximation, as the mean of three polarisations. The cell is made self-consistent, without spin, with a whole 1s electron or half of one taken from that O and from the cell, in the meta-GGA r²SCAN or LAK. With that density held, the empty levels are found at four special k-points. A line's energy is its level, plus the cost in total energy of the whole hole in the same functional, plus one constant for each method, which puts crystalline ZnO's highest peak at 537.6 eV, the median of seven published spectra, which span 1.1 eV. Lines are Gaussians, 1 eV wide at half height, and there are no vibrations or excitations of a second electron. Everything is for 528 to 548 eV. The edge is where the cross-section first reaches 0.25 Mb, the mean energy is weighted by it, and a peak is a maximum that stands out by 3% of the highest. An initial-state shift is the depth of r²SCAN's 1s level with no hole, less the mean in the perfect cell. For that, the levels of the half of the atoms that lie furthest from the defect are aligned with the perfect cell's. The O is the hydroxyl's, or at a vacancy the one within 4 Å whose level the vacancy changes most, up or down. It's compared with the O at the same site of the perfect film. A film's spectrum would be the mean over all its O. The initial-state shifts aren't corrected for the charged defect's periodic images or background. In, Ga and Zn count as bonded to O within 2.65, 2.35 and 2.5 Å, and to H within 2.45, 2.2 and 2.25, and H to O within 1.3.", "film's_making": "The film is modelled by 8 cubic, periodic and stoichiometric cells of 168 atoms, with no surface and no hydrogen of their own. A learned potential cooled each from a melt, at 10 K/ps from 1,900 to 700 K, in a swollen box that it then released, which left it less dense, with wider voids. r²SCAN relaxed the cells to zero pressure, though a cube keeps a shear stress of about 1 GPa, and aged them: it put a vacancy (neutral, and +2) or a proton at each O, or a hydride beside each metal atom, relaxed, undid that and relaxed again, and kept any form that was over 0.04 eV lower with no O–O or metal–metal bond. A wider search can still find lower ones. A sputtered or ALD film isn't made so, and its structure may differ.", "known_errors": "At three sites in r²SCAN with a whole hole, a 3×3×3 mesh in place of the four k-points changed the cross-section by 1% on average, and moved the edge and peaks by at most 0.1 eV, though a faint peak can come or go. No larger cell was tried, and no second code has repeated a spectrum.", "lab_check": "Six measured peaks of crystalline β-Ga₂O₃, In₂O₃ and Mg(OH)₂ were compared with our nearest ones. On the scale that we had fixed beforehand, from the highest peaks of ZnO and MgO, r²SCAN's with a whole hole were 1.0 eV off on average, or 30% of the peaks' spacing, which misses our bar of 15%. That matched different peaks of MgO, so after seeing the spectra we set the scale here on ZnO alone. On it the miss is 0.5 eV (15%) with a whole hole in either functional, which is no fresh test. Half a hole does as well on the oxides, but gives no separate first peak in the hydroxide. The heights weren't checked, and we found no measured spectrum of a film like these or of a defect.", "series": "O K edges: added H atoms in amorphous InGaZnO₄ of low density (5.53 g/cm³)", "cell": {"name": "cell 4, site 86", "atoms_with_no_defect": "In24 Ga24 Zn24 O96", "side_Å": 13.16, "film's_density_g/cm³": 5.53}, "charge": "+1", "hydrogen_is": "a hydroxyl", "atoms_within_4_Å_of_the_defect_or_described_below,_by_their_numbers_in_this_cell,_xyz_in_Å": "H 168: 0.00 0.00 0.00; O 95: -0.35 0.62 -0.67; O 86: -0.30 -1.93 0.86; Ga 37: -2.14 -0.07 -1.02; Ga 45: 0.64 2.50 -0.22; Zn 63: 0.94 0.32 -2.42; O 90: -2.71 -0.18 0.76; O 116: 1.84 1.88 1.08; Zn 50: -1.47 -1.11 2.18; O 78: 2.38 -0.63 -1.55; O 138: -0.66 2.66 1.22; Ga 31: 1.97 -2.22 -0.69; Ga 47: -1.13 -2.87 -0.47; Zn 54: -2.23 1.59 1.50; O 127: -2.05 -1.80 -1.63; O 102: 1.76 2.07 -1.70; O 150: -1.20 0.63 3.05; O 83: -0.48 -0.42 -3.40; In 21: 0.60 1.90 2.84; O 123: 2.46 -2.23 1.10; O 107: 0.53 -3.37 -1.23; Zn 57: 3.36 1.23 -0.97; O 135: -3.14 1.27 -1.70; In 16: 0.92 -3.18 2.14", "O": "atom 95", "is": "a hydroxyl's O", "neighbours_(and_how_many_O_each_metal_has)": "Ga at 1.95 Å (4 O), Ga at 2.17 Å (5 O), Zn at 2.20 Å (5 O); H at 0.976 Å", "from_the_defect_Å": 0.98, "in_the_perfect_film": "Ga at 1.83 Å (4 O), Ga at 1.90 Å (5 O), Zn at 1.97 Å (4 O)", "moved_from_there_Å": 0.38, "initial-state_shift_in_r²SCAN_eV": 1.37, "of_which_the_change_from_the_perfect_film_eV": 1.73, "absorption_in_the_perfect_film": {"cross-section_in_Mb_at_every_0.5_eV_from_528_eV": {"r²SCAN, whole hole": "0.00 0.00 0.00 0.00 0.00 0.00 0.02 0.06 0.15 0.24 0.32 0.43 0.67 1.05 1.34 1.27 1.03 0.90 0.81 0.79 0.83 0.83 0.68 0.58 0.57 0.57 0.55 0.54 0.51 0.39 0.32 0.30 0.29 0.30 0.31 0.32 0.32 0.32 0.33 0.34 0.34", "r²SCAN, half a hole": "0.00 0.00 0.00 0.00 0.00 0.02 0.05 0.09 0.14 0.20 0.25 0.36 0.51 0.76 1.07 1.18 1.16 1.06 0.95 0.98 1.14 1.08 0.90 0.81 0.77 0.73 0.75 0.80 0.67 0.52 0.43 0.38 0.37 0.38 0.37 0.36 0.36 0.37 0.38 0.40 0.40", "LAK, whole hole": "0.00 0.00 0.00 0.00 0.00 0.01 0.03 0.08 0.16 0.24 0.31 0.44 0.72 1.11 1.35 1.22 0.97 0.84 0.79 0.79 0.81 0.76 0.61 0.52 0.54 0.54 0.53 0.53 0.49 0.38 0.31 0.30 0.29 0.29 0.30 0.30 0.30 0.31 0.32 0.33 0.34"}, "peaks_in_eV_(and_Mb)": {"r²SCAN, whole hole": "535.1 (1.36), 538.2 (0.85)", "r²SCAN, half a hole": "535.6 (1.18), 538.1 (1.15), 541.4 (0.80)", "LAK, whole hole": "535.0 (1.35)"}, "edge_eV": {"r²SCAN, whole hole": 532.54, "r²SCAN, half a hole": 532.99, "LAK, whole hole": 532.54}, "mean_energy_eV": {"r²SCAN, whole hole": 538.66, "r²SCAN, half a hole": 539.13, "LAK, whole hole": 538.59}}, "absorption_with_the_defect": {"cross-section_in_Mb_at_every_0.5_eV_from_528_eV": {"r²SCAN, whole hole": "0.00 0.00 0.00 0.00 0.00 0.00 0.00 0.00 0.00 0.01 0.05 0.12 0.23 0.41 0.72 1.20 1.66 1.66 1.37 1.10 0.85 0.77 0.83 1.00 1.07 0.91 0.70 0.58 0.50 0.47 0.47 0.45 0.45 0.39 0.29 0.24 0.23 0.24 0.28 0.32 0.33", "r²SCAN, half a hole": "0.00 0.00 0.00 0.00 0.00 0.00 0.00 0.00 0.00 0.01 0.04 0.09 0.15 0.23 0.34 0.55 0.90 1.28 1.49 1.29 1.04 0.92 1.01 1.20 1.31 1.27 1.16 0.99 0.82 0.72 0.69 0.72 0.65 0.49 0.37 0.31 0.29 0.31 0.35 0.36 0.36", "LAK, whole hole": "0.00 0.00 0.00 0.00 0.00 0.00 0.00 0.00 0.00 0.01 0.06 0.14 0.26 0.44 0.77 1.24 1.62 1.55 1.28 1.06 0.82 0.74 0.82 0.98 1.04 0.88 0.67 0.55 0.48 0.46 0.45 0.44 0.45 0.41 0.31 0.25 0.24 0.25 0.28 0.30 0.32"}, "peaks_in_eV_(and_Mb)": {"r²SCAN, whole hole": "536.2 (1.73), 539.9 (1.08)", "r²SCAN, half a hole": "537.0 (1.49), 540.0 (1.31)", "LAK, whole hole": "536.1 (1.65), 539.9 (1.05)"}, "edge_eV": {"r²SCAN, whole hole": 534.07, "r²SCAN, half a hole": 534.59, "LAK, whole hole": 533.96}, "mean_energy_eV": {"r²SCAN, whole hole": 539.24, "r²SCAN, half a hole": 540.09, "LAK, whole hole": 539.22}}, "change_from_the_perfect_film_eV": {"edge": {"r²SCAN, whole hole": 1.53, "r²SCAN, half a hole": 1.6, "LAK, whole hole": 1.42}, "mean energy": {"r²SCAN, whole hole": 0.58, "r²SCAN, half a hole": 0.97, "LAK, whole hole": 0.62}}, "run_times": ["r²SCAN ground state, with core levels and field gradients, in VASP, 2 runs (168 to 169 atoms): 482 to 605 s each on 16 vCPUs (AMD EPYC, Intel Xeon).", "r²SCAN single point with a core hole, and its absorption at that density, in VASP, 2 runs (168 to 169 atoms): 2,619 to 4,180 s each on 16 vCPUs (AMD EPYC, Intel Xeon).", "r²SCAN single point with half a core hole, and its absorption at that density, in VASP, 2 runs (168 to 169 atoms): 2,021 to 2,501 s each on 16 vCPUs (AMD EPYC).", "LAK single point with a core hole, and its absorption at that density, in VASP, 2 runs (168 to 169 atoms): 2,622 to 3,184 s each on 16 vCPUs (AMD EPYC).", "LAK ground state, with core levels and field gradients, in VASP, 2 runs (168 to 169 atoms): 779 to 904 s each on 16 vCPUs (AMD EPYC, Intel Xeon)."]}